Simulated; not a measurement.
{"formula": "Cr2RuRh", "space_group": "Cm", "property": "Bader charges", "method": {"name": "r²SCAN, with Bader's analysis of the density", "program": "our DFT code", "known_error": "In our tests on over 100 crystals, our DFT code's and VASP's mean charges of an element differed by 0.01 e in the median, and by about 0.3 e at most, in perchlorates, where our DFT code's match a calculation with all the electrons."}, "notes": ["A Bader charge is not an oxidation state: in a salt it's usually smaller, and in an alloy it also counts how the atoms share the space.", "Our own script averages the atoms' charges, and gives any maximum of the density on a bond between two like atoms of a non-metal or metalloid to those atoms.", "Electrons between the atoms, as in an electride, count as an atom's unless the density has a maximum there.", "The remaining notes are on the crystal's structure and ground state.", "r²SCAN puts the magnetic metals Cr, Fe and Co too low in energy beside many of their compounds, so one that has been made can seem unstable, most of all where that element is among its competing phases.", "r²SCAN can give a metal moments that are too large, or that the real one lacks, and can choose the wrong order.", "r²SCAN's large moments on Cr made several metals' volumes over 5% too large in our tests."], "caution": "The crystal's structure or ground state is in some doubt; see the notes after the results.", "values": {"mean_charges_e": {"Cr": 0.69, "Ru": -0.62, "Rh": -0.76}, "mean_basin_volumes_Å3": {"Cr": 10.7, "Ru": 16.3, "Rh": 16.3}}, "structure": {"cell": {"a": 9.654, "b": 2.74, "c": 4.577, "beta": 116.87}, "sites": [["Cr", "2a", 0, 0, 0], ["Cr", "2a", 0.2487, 0, 0.5826], ["Ru", "2a", 0.4999, 0, 0.5043], ["Rh", "2a", 0.7502, 0, 0.082]], "relaxed_in": "r²SCAN", "starting_structure": "a calculated one from the Alexandria database"}, "ground_state": {"method": "r²SCAN", "program": "our DFT code", "energy_above_hull_meV_per_atom": 100, "magnetic_order": "ferrimagnetic"}, "notes_on_the_results": {"notes": ["The remaining notes are on the crystal's structure and ground state.", "The crystal's relaxation moved far from the starting structure."]}, "run_times": {"this_property": ["Our DFT code, r²SCAN single point with Bader charges (4 atoms, 3,840 k-points, spin-polarised): 2.3 min on 16 vCPUs (Intel Xeon)."]}}